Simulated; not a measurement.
{"formula": "YSc2Al", "space_group": "P4/mmm", "property": "magnetic ground state among collinear orders", "method": {"name": "r²SCAN", "program": "dft", "known_error": "On metals with no moment on V to Ni or in an f shell in our tests, it told rightly whether a magnet has a net moment or is an antiferromagnet in 4 of 7, gave moments to 7 of 18 that have no magnetic order, and made weak magnets' moments several times too large. Its competing phases and elements may have used any of our builds. Put on one zero, their energies agreed within 0.13 meV per atom in nine of ten, but about one magnetic run in fifty ended in another state."}, "notes": ["The moments are spins alone, and a site's is that within a sphere whose radius is about 0.4 of its atom's shortest bond.", "The polarisation is averaged over about 0.1 eV."], "caution": "Some of these results are doubtful; see the notes after them.", "structure": {"cell": {"a": 4.551, "c": 4.582}, "sites": [["Y", "1a", 0, 0, 0], ["Sc", "2e", 0, 0.5, 0.5], ["Al", "1c", 0.5, 0.5, 0]], "relaxed_in": "r²SCAN", "starting_structure": "a calculated one from the Alexandria database"}, "values": {"magnetic_order": "ferromagnetic", "kind_of_order_is_decided_in_this_method": true, "net_moment_μB_per_formula_unit": 1.47, "magnetisation_T": 0.18, "site_moments_μB": {"Y": 0.23, "Sc": 0.43, "Al": -0.06}, "spin_polarisation_at_fermi_level_percent": 29, "list_of_orders": [{"order": "parallel spins", "energy_meV_per_magnetic_atom": 0}, {"order": "spins opposed in half of the Sc–Sc pairs at 4.55 Å (no moment on Y and 0.5 μB on only half of the Sc)", "energy_meV_per_magnetic_atom": 4.9}, {"order": "spins opposed in half of the Sc–Y pairs at 3.23 Å, none of the Sc–Sc pairs at 4.55 Å and all of the Y–Y pairs at 4.58 Å (0.3 μB on Sc)", "energy_meV_per_magnetic_atom": 8.4}]}, "ground_state": {"method": "r²SCAN", "program": "dft", "energy_above_hull_meV_per_atom": 65}, "notes_on_the_results": {"notes": ["By their coarse meshes of k-points, the list's energies can be several meV off.", "Another structure of this formula, one from Alexandria in space group Immm, lies 18 meV per atom below the crystal.", "DFT often gives a metal weak moments that the real one lacks, so this one's may not be real.", "This is the lowest state found from ten collinear starts. The list's distances and energies, per Y or Sc atom, are from rougher runs with fewer k-points, on the structure relaxed from parallel spins. With the two compared states relaxed and with the full k-points, the best other state lies 5.2 meV per Y or Sc atom higher. The list leaves out further states, from +13.9 up."]}}